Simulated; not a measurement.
{"material": "Si₀.₂₅Ge₀.₇₅/Si₀.₄₀₆₂₅Ge₀.₅₉₃₇₅ on Si₀.₄₀₆₂₅Ge₀.₅₉₃₇₅(001)", "family": "junctions of silicon, germanium and tin", "design": {"substrate": "Si0.40625Ge0.59375", "face": "001", "first": "Si0.25Ge0.75", "second": "Si0.40625Ge0.59375"}, "junction": "Si₀.₂₅Ge₀.₇₅/Si₀.₄₀₆₂₅Ge₀.₅₉₃₇₅ on Si₀.₄₀₆₂₅Ge₀.₅₉₃₇₅(001)", "substrate": "Si0.40625Ge0.59375", "face": "001", "method": "VASP. Each layer is strained to the substrate's lattice and relaxed in r²SCAN+rVV10. Its band edges are HSE06's, plus the shift that spin–orbit coupling gives the valence edge in r²SCAN. A superlattice of the two, relaxed in r²SCAN, lines them up. An alloy's conduction edge is the centre of its lowest unfolded valley. Its valence edge comes from the centre of its cell's three top levels, split again by the standard three-band formula, with its parents' calculated splitting under this strain and the cell's own strength of spin–orbit coupling.", "check_against_measurements": {"summary": "Against 19 measured junctions on (001), the barrier for holes missed by 0.10 eV on average, which passed narrowly. Most were measured by only one laboratory each, 17 have pure silicon as one side, and only three differ in tin, by up to 10%. The four barriers for electrons all join silicon to alloys with at most 35% germanium, so those in germanium-rich or tin alloys are unchecked, as are junctions of germanium with its tin alloys, the (110) face and the gaps.", "properties": {"barrier for holes": {"bar": "met", "least_change_taken_as_resolved": "0.2 eV"}, "barrier for electrons": {"bar": "missed, with only four measured junctions against the six needed, though those were 0.05 eV off on average", "least_change_taken_as_resolved": "0.2 eV"}}}, "limits": "The atoms are at rest and the interfaces abrupt. Each layer is taken as coherent and uniform, whether or not it could be grown so. This method's gaps are mostly too small, by up to about 0.3 eV in cubic III–V compounds, 0.5 in cubic II–VI ones and 0.9 in ZnO, so it can close a narrow gap that is really open. Against the centre of the top levels in cells of 256 atoms, in r²SCAN without spin–orbit coupling, an alloy's valence edge was mostly within 0.04 eV, but up to 0.12 too low in alloys of very unlike anions, whose highest, partly localised level lay up to 0.18 above it. The small cell also mixes the valleys, so the conduction edge can lie 0.3 eV above the cell's lowest level, and is then uncertain by about 0.1.", "definition": "A barrier is the step in energy that a carrier meets in passing from the first layer into the second, as the mean of the superlattice's two interfaces. For electrons it is the second layer's conduction edge less the first's, and for holes the first layer's valence edge less the second's.", "barriers_eV": {"HSE06": {"electrons": -0.111, "holes": 0.154}, "HSE06 with spin–orbit coupling": {"electrons": -0.111, "holes": 0.166}}, "alignment_as_calculated": "of type II, with electrons in the second layer and holes in the first, whose edges lie 0.78 eV apart, though its smaller barrier is near enough to zero for the method's error to change the type", "first_layer": {"material": "Si0.25Ge0.75", "cell": "one special quasirandom structure of 32 atoms", "unstrained_a_by_Vegards_law_A": 5.596, "mean_strain_in_plane_percent": -0.63, "strain_along_growth_axis_percent": 0.27, "mean_tensile_stress_in_plane_GPa": -0.8, "mean_bond_lengths_A": {"Ge–Ge": 2.434, "Si–Ge": 2.397, "Si–Si": 2.362}, "band_gap_eV": {"HSE06": 0.971, "HSE06 with spin–orbit coupling": 0.893}, "HSE06_valleys_above_conduction_edge_eV": {"Δ": [0.0, 0.0, 0.06], "X": [0.14, 0.12, 0.14], "L": [0.14, 0.15, 0.13, 0.16], "Γ": [0.78]}, "splitting_of_top_two_valence_bands_from_its_parents_under_this_strain_eV": 0.053, "small_cells_own_highest_level_above_the_valence_edge_eV": -0.003, "structure_before_relaxing": {"cell_A": [[7.864, 0.0, 0.0], [0.0, 7.864, 0.0], [0.0, 0.0, 11.258]], "symbols": ["Ge", "Ge", "Ge", "Ge", "Si", "Ge", "Ge", "Ge", "Ge", "Ge", "Ge", "Ge", "Si", "Si", "Ge", "Ge", "Ge", "Ge", "Ge", "Si", "Ge", "Ge", "Ge", "Ge", "Ge", "Ge", "Si", "Ge", "Si", "Ge", "Si", "Si"], "positions_A": [[0.0, 0.0, 0.704], [1.966, 0.0, 2.111], [1.966, 1.966, 3.518], [0.0, 1.966, 4.925], [0.0, 0.0, 6.333], [1.966, 0.0, 7.74], [1.966, 1.966, 9.147], [0.0, 1.966, 10.555], [0.0, 3.932, 0.704], [1.966, 3.932, 2.111], [1.966, 5.898, 3.518], [0.0, 5.898, 4.925], [0.0, 3.932, 6.333], [1.966, 3.932, 7.74], [1.966, 5.898, 9.147], [0.0, 5.898, 10.555], [3.932, 0.0, 0.704], [5.898, 0.0, 2.111], [5.898, 1.966, 3.518], [3.932, 1.966, 4.925], [3.932, 0.0, 6.333], [5.898, 0.0, 7.74], [5.898, 1.966, 9.147], [3.932, 1.966, 10.555], [3.932, 3.932, 0.704], [5.898, 3.932, 2.111], [5.898, 5.898, 3.518], [3.932, 5.898, 4.925], [3.932, 3.932, 6.333], [5.898, 3.932, 7.74], [5.898, 5.898, 9.147], [3.932, 5.898, 10.555]]}, "structure_after_relaxing": {"cell_A": [[7.864, 0.0, 0.0], [0.0, 7.864, 0.0], [0.0, 0.0, 11.222]], "symbols": ["Ge", "Ge", "Ge", "Ge", "Si", "Ge", "Ge", "Ge", "Ge", "Ge", "Ge", "Ge", "Si", "Si", "Ge", "Ge", "Ge", "Ge", "Ge", "Si", "Ge", "Ge", "Ge", "Ge", "Ge", "Ge", "Si", "Ge", "Si", "Ge", "Si", "Si"], "positions_A": [[-0.004, -0.004, 0.703], [1.976, -0.004, 2.109], [1.993, 1.97, 3.541], [-0.001, 1.97, 4.967], [-0.008, -0.012, 6.319], [1.947, -0.006, 7.687], [1.962, 1.996, 9.078], [0.0, 1.974, 10.516], [-0.008, 3.938, 0.708], [1.971, 3.937, 2.103], [1.962, 5.895, 3.524], [-0.024, 5.894, 4.938], [0.016, 3.944, 6.339], [1.972, 3.937, 7.667], [1.993, 5.868, 9.094], [-0.023, 5.891, 10.487], [3.938, -0.034, 0.673], [5.89, -0.026, 2.139], [5.872, 1.975, 3.547], [3.933, 1.996, 4.942], [3.94, 0.019, 6.29], [5.917, -0.028, 7.716], [5.902, 1.97, 9.1], [3.933, 1.97, 10.509], [3.942, 3.967, 0.679], [5.895, 3.959, 2.133], [5.901, 5.891, 3.531], [3.954, 5.868, 4.915], [3.914, 3.915, 6.313], [5.891, 3.958, 7.694], [5.873, 5.893, 9.115], [3.954, 5.894, 10.481]]}}, "second_layer": {"material": "Si0.40625Ge0.59375", "cell": "one special quasirandom structure of 32 atoms", "unstrained_a_by_Vegards_law_A": 5.561, "mean_strain_in_plane_percent": 0.0, "strain_along_growth_axis_percent": -0.22, "mean_tensile_stress_in_plane_GPa": 0.2, "mean_bond_lengths_A": {"Ge–Ge": 2.44, "Si–Ge": 2.396, "Si–Si": 2.365}, "band_gap_eV": {"HSE06": 1.014, "HSE06 with spin–orbit coupling": 0.948}, "HSE06_valleys_above_conduction_edge_eV": {"Δ": [0.05, 0.05, 0.0], "X": [0.18, 0.15, 0.1], "L": [0.32, 0.33, 0.34, 0.33], "Γ": [1.19]}, "splitting_of_top_two_valence_bands_from_its_parents_under_this_strain_eV": 0.0, "small_cells_own_highest_level_above_the_valence_edge_eV": 0.006, "structure_before_relaxing": {"cell_A": [[7.864, 0.0, 0.0], [0.0, 7.864, 0.0], [0.0, 0.0, 11.122]], "symbols": ["Si", "Si", "Ge", "Ge", "Ge", "Si", "Si", "Ge", "Ge", "Ge", "Ge", "Ge", "Ge", "Si", "Ge", "Ge", "Si", "Ge", "Si", "Ge", "Ge", "Si", "Ge", "Si", "Si", "Ge", "Ge", "Si", "Ge", "Ge", "Si", "Si"], "positions_A": [[0.0, 0.0, 0.695], [1.966, 0.0, 2.085], [1.966, 1.966, 3.476], [0.0, 1.966, 4.866], [0.0, 0.0, 6.256], [1.966, 0.0, 7.646], [1.966, 1.966, 9.037], [0.0, 1.966, 10.427], [0.0, 3.932, 0.695], [1.966, 3.932, 2.085], [1.966, 5.898, 3.476], [0.0, 5.898, 4.866], [0.0, 3.932, 6.256], [1.966, 3.932, 7.646], [1.966, 5.898, 9.037], [0.0, 5.898, 10.427], [3.932, 0.0, 0.695], [5.898, 0.0, 2.085], [5.898, 1.966, 3.476], [3.932, 1.966, 4.866], [3.932, 0.0, 6.256], [5.898, 0.0, 7.646], [5.898, 1.966, 9.037], [3.932, 1.966, 10.427], [3.932, 3.932, 0.695], [5.898, 3.932, 2.085], [5.898, 5.898, 3.476], [3.932, 5.898, 4.866], [3.932, 3.932, 6.256], [5.898, 3.932, 7.646], [5.898, 5.898, 9.037], [3.932, 5.898, 10.427]]}, "structure_after_relaxing": {"cell_A": [[7.864, 0.0, 0.0], [0.0, 7.864, 0.0], [0.0, 0.0, 11.097]], "symbols": ["Si", "Si", "Ge", "Ge", "Ge", "Si", "Si", "Ge", "Ge", "Ge", "Ge", "Ge", "Ge", "Si", "Ge", "Ge", "Si", "Ge", "Si", "Ge", "Ge", "Si", "Ge", "Si", "Si", "Ge", "Ge", "Si", "Ge", "Ge", "Si", "Si"], "positions_A": [[0.025, -0.0, 0.707], [1.977, -0.007, 2.026], [1.974, 1.933, 3.428], [-0.023, 1.957, 4.84], [-0.004, 0.004, 6.306], [1.982, 0.024, 7.656], [2.002, 1.962, 9.007], [0.035, 1.932, 10.391], [-0.005, 3.933, 0.682], [2.003, 3.941, 2.048], [2.001, 5.934, 3.451], [0.013, 5.907, 4.864], [0.027, 3.927, 6.276], [1.979, 3.907, 7.66], [1.996, 5.902, 9.011], [-0.023, 5.933, 10.398], [3.908, 0.004, 0.662], [5.888, 0.026, 2.048], [5.89, 1.96, 3.456], [3.955, 1.953, 4.844], [3.935, -0.024, 6.27], [5.881, -0.028, 7.663], [5.864, 1.933, 9.034], [3.901, 1.959, 10.414], [3.935, 3.929, 0.636], [5.859, 3.905, 2.071], [5.867, 5.903, 3.48], [3.921, 5.91, 4.866], [3.905, 3.954, 6.24], [5.887, 3.962, 7.668], [5.868, 5.932, 9.04], [3.951, 5.907, 10.418]]}}, "superlattice_before_relaxing": {"cell_A": [[7.864, 0.0, 0.0], [0.0, 7.864, 0.0], [0.0, 0.0, 33.479]], "symbols": ["Ge", "Ge", "Ge", "Ge", "Si", "Ge", "Ge", "Ge", "Ge", "Ge", "Ge", "Ge", "Si", "Si", "Ge", "Ge", "Ge", "Ge", "Ge", "Si", "Ge", "Ge", "Ge", "Ge", "Ge", "Ge", "Si", "Ge", "Si", "Ge", "Si", "Si", "Ge", "Ge", "Ge", "Ge", "Ge", "Ge", "Ge", "Ge", "Ge", "Ge", "Ge", "Si", "Ge", "Ge", "Si", "Ge", "Si", "Si", "Ge", "Ge", "Ge", "Si", "Si", "Ge", "Ge", "Ge", "Ge", "Ge", "Ge", "Si", "Ge", "Ge", "Si", "Ge", "Si", "Ge", "Ge", "Si", "Ge", "Si", "Si", "Ge", "Ge", "Si", "Ge", "Ge", "Si", "Si", "Si", "Si", "Ge", "Ge", "Ge", "Ge", "Ge", "Ge", "Si", "Ge", "Si", "Ge", "Si", "Ge", "Ge", "Si"], "positions_A": [[7.861, 7.86, 0.703], [1.976, 7.86, 2.109], [1.993, 1.97, 3.541], [7.864, 1.97, 4.967], [7.856, 7.852, 6.319], [1.947, 7.858, 7.687], [1.962, 1.996, 9.078], [0.0, 1.974, 10.516], [7.856, 3.938, 0.708], [1.971, 3.937, 2.103], [1.962, 5.895, 3.524], [7.84, 5.894, 4.938], [0.016, 3.944, 6.339], [1.972, 3.937, 7.667], [1.993, 5.868, 9.094], [7.842, 5.891, 10.487], [3.938, 7.83, 0.673], [5.89, 7.838, 2.139], [5.872, 1.975, 3.547], [3.933, 1.996, 4.942], [3.94, 0.019, 6.29], [5.917, 7.837, 7.716], [5.902, 1.97, 9.1], [3.933, 1.97, 10.509], [3.942, 3.967, 0.679], [5.895, 3.959, 2.133], [5.901, 5.891, 3.531], [3.954, 5.868, 4.915], [3.914, 3.915, 6.313], [5.891, 3.958, 7.694], [5.873, 5.893, 9.115], [3.954, 5.894, 10.481], [7.861, 7.86, 11.925], [1.976, 7.86, 13.332], [1.993, 1.97, 14.763], [7.864, 1.97, 16.189], [7.856, 3.938, 11.931], [1.971, 3.937, 13.325], [1.962, 5.895, 14.747], [7.84, 5.894, 16.16], [3.938, 7.83, 11.895], [5.89, 7.838, 13.361], [5.872, 1.975, 14.769], [3.933, 1.996, 16.164], [3.942, 3.967, 11.901], [5.895, 3.959, 13.356], [5.901, 5.891, 14.753], [3.954, 5.868, 16.137], [0.025, 7.864, 17.54], [1.977, 7.857, 18.86], [1.974, 1.933, 20.261], [7.841, 1.957, 21.673], [7.861, 0.004, 23.139], [1.982, 0.024, 24.489], [2.002, 1.962, 25.84], [0.035, 1.932, 27.225], [7.859, 3.933, 17.515], [2.003, 3.941, 18.881], [2.001, 5.934, 20.284], [0.013, 5.907, 21.697], [0.027, 3.927, 23.109], [1.979, 3.907, 24.493], [1.996, 5.902, 25.844], [7.842, 5.933, 27.231], [3.908, 0.004, 17.495], [5.888, 0.026, 18.882], [5.89, 1.96, 20.29], [3.955, 1.953, 21.678], [3.935, 7.84, 23.103], [5.881, 7.837, 24.496], [5.864, 1.933, 25.868], [3.901, 1.959, 27.247], [3.935, 3.929, 17.469], [5.859, 3.905, 18.904], [5.867, 5.903, 20.313], [3.921, 5.91, 21.699], [3.905, 3.954, 23.073], [5.887, 3.962, 24.501], [5.868, 5.932, 25.874], [3.951, 5.907, 27.252], [0.025, 7.864, 28.638], [1.977, 7.857, 29.957], [1.974, 1.933, 31.359], [7.841, 1.957, 32.77], [7.859, 3.933, 28.612], [2.003, 3.941, 29.978], [2.001, 5.934, 31.382], [0.013, 5.907, 32.795], [3.908, 0.004, 28.592], [5.888, 0.026, 29.979], [5.89, 1.96, 31.387], [3.955, 1.953, 32.775], [3.935, 3.929, 28.567], [5.859, 3.905, 30.002], [5.867, 5.903, 31.411], [3.921, 5.91, 32.797]]}, "superlattice_after_relaxing": {"cell_A": [[7.864, 0.0, 0.0], [0.0, 7.864, 0.0], [0.0, 0.0, 33.479]], "symbols": ["Ge", "Ge", "Ge", "Ge", "Si", "Ge", "Ge", "Ge", "Ge", "Ge", "Ge", "Ge", "Si", "Si", "Ge", "Ge", "Ge", "Ge", "Ge", "Si", "Ge", "Ge", "Ge", "Ge", "Ge", "Ge", "Si", "Ge", "Si", "Ge", "Si", "Si", "Ge", "Ge", "Ge", "Ge", "Ge", "Ge", "Ge", "Ge", "Ge", "Ge", "Ge", "Si", "Ge", "Ge", "Si", "Ge", "Si", "Si", "Ge", "Ge", "Ge", "Si", "Si", "Ge", "Ge", "Ge", "Ge", "Ge", "Ge", "Si", "Ge", "Ge", "Si", "Ge", "Si", "Ge", "Ge", "Si", "Ge", "Si", "Si", "Ge", "Ge", "Si", "Ge", "Ge", "Si", "Si", "Si", "Si", "Ge", "Ge", "Ge", "Ge", "Ge", "Ge", "Si", "Ge", "Si", "Ge", "Si", "Ge", "Ge", "Si"], "positions_A": [[7.851, 7.875, 0.723], [1.97, 7.877, 2.124], [1.991, 1.974, 3.564], [7.861, 1.974, 4.981], [7.856, 7.851, 6.321], [1.945, 7.858, 7.689], [1.961, 2.0, 9.074], [0.001, 1.979, 10.517], [7.86, 3.923, 0.693], [1.966, 3.921, 2.106], [1.957, 5.893, 3.517], [7.842, 5.89, 4.942], [0.017, 3.946, 6.345], [1.971, 3.938, 7.666], [1.992, 5.864, 9.091], [7.841, 5.886, 10.485], [3.945, 7.839, 0.712], [5.894, 7.841, 2.17], [5.874, 1.984, 3.56], [3.935, 2.0, 4.953], [3.939, 0.017, 6.292], [5.918, 7.835, 7.717], [5.904, 1.973, 9.097], [3.932, 1.975, 10.5], [3.936, 3.957, 0.682], [5.898, 3.959, 2.128], [5.904, 5.884, 3.539], [3.951, 5.865, 4.913], [3.913, 3.918, 6.317], [5.891, 3.961, 7.692], [5.875, 5.891, 9.113], [3.955, 5.89, 10.47], [7.864, 7.858, 11.915], [1.985, 7.854, 13.314], [2.006, 1.96, 14.742], [7.87, 1.932, 16.139], [7.855, 3.94, 11.943], [1.98, 3.942, 13.33], [1.974, 5.904, 14.752], [7.833, 5.933, 16.132], [3.936, 7.827, 11.869], [5.883, 7.837, 13.331], [5.862, 1.951, 14.757], [3.93, 1.958, 16.167], [3.945, 3.97, 11.897], [5.887, 3.96, 13.369], [5.89, 5.913, 14.743], [3.964, 5.905, 16.161], [0.015, 7.862, 17.543], [1.973, 7.862, 18.859], [1.967, 1.929, 20.271], [7.843, 1.955, 21.689], [7.862, 0.001, 23.148], [1.983, 0.023, 24.493], [2.002, 1.961, 25.838], [0.037, 1.932, 27.221], [7.854, 3.935, 17.523], [1.999, 3.935, 18.889], [2.002, 5.936, 20.283], [0.017, 5.907, 21.703], [0.029, 3.928, 23.115], [1.979, 3.907, 24.496], [1.996, 5.901, 25.844], [7.843, 5.934, 27.228], [3.919, 0.026, 17.522], [5.893, 0.027, 18.904], [5.896, 1.96, 20.307], [3.953, 1.951, 21.683], [3.933, 7.84, 23.108], [5.881, 7.835, 24.499], [5.864, 1.932, 25.867], [3.899, 1.959, 27.241], [3.942, 3.904, 17.501], [5.864, 3.903, 18.926], [5.866, 5.902, 20.329], [3.918, 5.911, 21.705], [3.903, 3.954, 23.076], [5.886, 3.963, 24.503], [5.867, 5.932, 25.874], [3.95, 5.907, 27.246], [0.028, 7.865, 28.633], [1.98, 7.857, 29.953], [1.979, 1.935, 31.351], [7.834, 1.958, 32.742], [7.86, 3.932, 28.607], [2.006, 3.943, 29.97], [2.004, 5.933, 31.379], [0.002, 5.908, 32.774], [3.903, 0.004, 28.581], [5.884, 0.028, 29.959], [5.884, 1.958, 31.365], [3.961, 1.953, 32.77], [3.934, 3.929, 28.555], [5.855, 3.904, 29.986], [5.863, 5.907, 31.385], [3.933, 5.911, 32.787]]}, "run_times": ["r²SCAN+rVV10 relaxation of a strained layer in VASP, 2 runs (32 atoms): 1,657 to 2,048 s each on 16 vCPUs (AMD EPYC).", "r²SCAN and HSE06 levels of a strained layer in VASP, 2 runs (32 atoms): 1,824 to 2,156 s each on 16 vCPUs (AMD EPYC).", "r²SCAN levels of a strained layer, without and with spin–orbit coupling, in VASP, 2 runs (32 atoms): 617 to 1,145 s each on 16 vCPUs (AMD EPYC).", "r²SCAN relaxation of the superlattice in VASP (96 atoms): 5,361 s on 60 vCPUs (AMD EPYC)."]}